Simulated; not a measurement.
{"formula": "ZnTa2O6", "space_group": "Imm2", "property": "Seebeck coefficient against doping and temperature", "of": {"carriers": "holes"}, "method": {"name": "Boltzmann equation at a constant relaxation time, on r²SCAN's bands with spin–orbit coupling", "program": "The DFT code and BoltzTraP2 26.3.1", "known_error": "In our only tests with gaps over 1 eV in r²SCAN, on three oxides and TiCoSb, whose gaps reach 2.2 eV, it fell short of all 14 measured coefficients, typically by a third."}, "notes": ["BoltzTraP2 interpolated the bands from 263 k-points that symmetry leaves distinct, and misses further points near the edges by about 1 meV.", "Each mass is that of one parabolic band with as many holes and the same conductivity or Seebeck coefficient.", "The values without an axis are for grains of all orientations side by side.", "While one sign of carrier conducts, the coefficient depends on how the relaxation time changes with energy, and not on its length. The second set of values has scattering in proportion to the density of states, which in doped crystals missed measurements by more, nearly always falling short, and sometimes had the wrong sign.", "Doping only moves the Fermi level in the static crystal's bands, which is crude at 10²¹ per cm³. Phonon drag and polarons are left out, and whether the crystal can be so doped or so heated isn't calculated.", "The remaining notes are on the crystal's structure and ground state.", "In a wide-gap oxide of Ti, V, Nb, Ta, Mo or W, the gap in r²SCAN is typically 0 to 15% below the measured edge of absorption, by our tests."], "caution": "Some of these results are doubtful; see the notes after them.", "structure": {"cell": {"a": 5.625, "b": 7.483, "c": 5.152}, "sites": [["Zn", "2a", 0, 0, 0], ["Ta", "4d", 0, 0.2562, 0.468], ["O", "2a", 0, 0, 0.6196], ["O", "2b", 0, 0.5, 0.352], ["O", "8e", 0.2277, 0.1842, 0.1815]], "relaxed_in": "r²SCAN", "starting_structure": "a calculated one from the Alexandria database"}, "values": {"net_doping_per_cm3": [1e+18, 1e+19, 1e+20, 1e+21], "seebeck_coefficient_microvolt_per_K": {"300 K": [658, 461, 266, 93], "600 K": [737, 539, 342, 152], "900 K": [785, 587, 389, 198]}, "seebeck_coefficient_with_scattering_by_density_of_states_microvolt_per_K": {"300 K": [611, 414, 231, 85], "600 K": [708, 510, 314, 125], "900 K": [744, 546, 348, 150]}, "seebeck_coefficient_by_axis_microvolt_per_K": {"a": {"300 K": [660, 462, 267, 89], "600 K": [734, 535, 338, 147], "900 K": [777, 578, 380, 187]}, "b": {"300 K": [639, 442, 250, 95], "600 K": [739, 541, 345, 166], "900 K": [814, 616, 419, 237]}, "c": {"300 K": [670, 472, 277, 100], "600 K": [745, 547, 349, 154], "900 K": [784, 586, 388, 192]}}, "conductivity_over_relaxation_time_1e18_per_ohm_m_s": {"300 K": [0.013, 0.12, 1.2, 12], "600 K": [0.012, 0.12, 1.2, 12], "900 K": [0.012, 0.12, 1.2, 11]}, "conductivity_over_relaxation_time_by_axis_1e18_per_ohm_m_s": {"a": {"300 K": [0.022, 0.22, 2.2, 21], "600 K": [0.021, 0.21, 2.1, 20], "900 K": [0.019, 0.19, 1.9, 19]}, "b": {"300 K": [0.0069, 0.068, 0.65, 5.7], "600 K": [0.0061, 0.061, 0.61, 6.0], "900 K": [0.0063, 0.063, 0.63, 6.4]}, "c": {"300 K": [0.0089, 0.089, 0.89, 9.5], "600 K": [0.0093, 0.093, 0.94, 9.7], "900 K": [0.0091, 0.091, 0.91, 9.0]}}, "fermi_level_below_the_valence_band_top_eV": {"300 K": [-0.13, -0.07, -0.01, 0.1], "600 K": [-0.32, -0.2, -0.08, 0.08], "900 K": [-0.52, -0.34, -0.16, 0.04]}, "conductivity_mass_in_electron_masses": {"300 K": [2.2, 2.3, 2.3, 2.4], "600 K": [2.3, 2.3, 2.3, 2.4], "900 K": [2.4, 2.4, 2.4, 2.5]}, "seebeck_mass_in_electron_masses": {"300 K": [3.6, 3.6, 3.6, 3.3], "600 K": [3.3, 3.3, 3.3, 3.1], "900 K": [3.2, 3.2, 3.2, 3.1]}, "highest_power_factor_over_relaxation_time_1e10_W_per_m_K2_s": {"300 K": 12, "600 K": 28, "900 K": 44}, "doping_at_that_power_factor_per_cm3": {"300 K": 4e+20, "600 K": 1e+21, "900 K": 1e+21}, "seebeck_coefficient_at_that_power_factor_microvolt_per_K": {"300 K": 152, "600 K": 152, "900 K": 198}, "gap_of_these_bands_eV": 3.34}, "ground_state": {"method": "r²SCAN", "program": "dft", "energy_above_hull_meV_per_atom": 47, "magnetic_order": "none"}, "notes_on_the_results": {"notes": ["The bands have a gap of 3.34 eV, against a gap of 3.40 eV without spin–orbit coupling.", "Within 0.3 eV of their top, the valence bands have maxima at a point near k = (0, 0.29, 0) (2 valleys). Here k is in the reciprocal axes of the conventional cell. Valleys with a barrier of under 15 meV between them count as one.", "The highest power factor is sought among the dopings of 10¹⁷ to 10²¹ per cm³ that give the coefficient the carriers' own sign, and leave the Fermi level within 0.5 eV of the gap. At 600 and 900 K it is still rising at one of those limits.", "The remaining notes are on the crystal's structure and ground state.", "The crystal lies 47 meV per atom above another structure of this formula, a measured one (COD 2002311) in space group Pbcn."]}, "run_times": {"this_property": ["r²SCAN+SOC single point with band energies, 3 runs (9 atoms, 75 k-points): from 7 s (bands at 64 k-points) to 10 s (bands at 167 k-points) on 16 vCPUs (AMD EPYC), summing to 24 s.", "BoltzTraP2, band interpolation and Boltzmann transport (9 atoms, 20 bands, 263 irreducible k-points): 18 s on 4 vCPUs (AMD EPYC).", "BoltzTraP2, band interpolation and search for valleys (9 atoms, 20 bands, 263 irreducible k-points): 5 s on 4 vCPUs (AMD EPYC).", "Together these used 7.9 vCPU-minutes."]}}